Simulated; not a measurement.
{"formula": "Ag3O2(CO3)2", "space_group": "P2_1/c", "property": "refractive index and optical absorption", "method": {"name": "r²SCAN by independent particles, moved to HSE06's gap, without excitons, local fields, phonons or spin–orbit coupling", "program": "dft", "known_error": "We have no test on magnets, and in our tests on 54 other crystals with direct gaps over 1.2 eV, it missed the refractive index measured below the gap by 3% on average."}, "notes": ["The onsets share the error of HSE06's gap. We have no test on such magnets, and in our tests on 44 magnetic insulators of 3d metals HSE06 missed the measured gap by 0.7 eV on average.", "The remaining notes are on the crystal's structure and ground state.", "r²SCAN can choose the wrong magnetic order, or give one to a crystal that really has none."], "caution": "Some of these results are doubtful; see the notes after them.", "structure": {"cell": {"a": 5.149, "b": 5.999, "c": 11.204, "beta": 91.95}, "sites": [["Ag", "2a", 0, 0, 0], ["Ag", "4e", 0.2441, 0.0081, 0.5908], ["C", "4e", 0.3274, 0.6842, 0.3202], ["O", "4e", 0.0711, 0.1845, 0.4553], ["O", "4e", 0.1099, 0.5799, 0.3321], ["O", "4e", 0.4155, 0.7062, 0.2161], ["O", "4e", 0.4494, 0.7378, 0.9124]], "relaxed_in": "r²SCAN", "starting_structure": "a guess, made by putting other elements into another crystal's structure, and relaxing or resizing it with learned potentials"}, "values": {"refractive_index_at_long_wavelengths": 2.84, "electronic_permittivity": 8.04, "refractive_index_at_589_nm": 2.38, "refractive_index_at_589_nm_by_polarisation": {"at 30° from a": 1.59, "at 28° from c": 2.55, "along b": 2.83}, "birefringence_at_long_wavelengths": 0.744, "birefringence_at_589_nm": 1.239, "abbe_number": null, "onset_of_direct_absorption_at_1_per_μm_eV": 1.22, "onset_above_band_gap_eV": 0.29, "onset_of_direct_absorption_at_10_per_μm_eV": 1.23, "direct_absorption_at_589_nm_per_μm": 2.8, "efficiency_of_an_ideal_solar_cell_0.5_μm_thick_by_direct_absorption_percent": 22.7}, "ground_state": {"method": "r²SCAN", "program": "dft", "energy_above_hull_meV_per_atom": 55, "magnetic_order": "antiferromagnetic"}, "notes_on_the_results": {"notes": ["Every transition is moved up by 0.78 eV, which makes the least direct gap 1.22 eV, as in HSE06. The band gap in HSE06 is 0.93 eV, and without phonons nothing is absorbed between the two.", "The transition across r²SCAN's least direct gap is weak: its Kane energy 2|p|²/m is 0.05 eV, as a mean over polarisations. Several states lie at each end, and the Kane energy is summed over those at one end. No transition at that point up to 3.0 eV higher has a mean Kane energy of 1 eV. But absorption is strong just above that gap, so the transition across the least direct gap doesn't describe the edge.", "Up to 8 eV, the mean ε₂, smoothed, has peaks of 9.7 at 1.3 eV, 9.1 at 1.7 eV, 8.1 at 3.0 eV and 0.82 at 6.6 eV.", "Light of 589 nm lies above the direct gap, so the index there is the real part of a complex one, which we haven't tested and which can change fast with the wavelength. The mean index rises by 1.3782 from 656 to 486 nm, for an Abbe number of 1.0, which doesn't count, since the crystal absorbs at or near those wavelengths.", "Sunlight (AM1.5G) offers 51.8 mA/cm² above the band gap of 0.93 eV, of which a film 500 nm thick on a mirror, with no reflection at its front, absorbs 38.8 by direct transitions. With only the radiative loss of a perfect absorber with that gap, a film's efficiency would be 22.7%. That is as uncertain as the absorption near the edge.", "The shift exceeds the gap that it corrects, so the strength of the absorption near the edge is uncertain. Where that absorption is strong, the index is uncertain too, even at long wavelengths. In a magnet one shift for all transitions is crude, and those within an ion's own shell, which colour many such crystals, are missing. Local fields, which are strong in a molecule or a molecular ion, would lower the index most along its bonds, and can halve the birefringence, though they hardly changed a carbonate's.", "The remaining notes are on the crystal's structure and ground state.", "In r²SCAN, a gap as narrow as this crystal's is often half the real one, or less."]}, "run_times": {"this_property": ["HSE06 single point with band energies (52 atoms, 12 k-points, bands at 5 k-points, spin-polarised): 1.9 min on 32 vCPUs (AMD EPYC).", "PBEsol+U single point (52 atoms, 4 k-points, spin-polarised): 23 s on 4 vCPUs (AMD EPYC).", "HSE06 single point (52 atoms, 12 k-points, spin-polarised): 10 min on 32 vCPUs (AMD EPYC).", "r²SCAN single point with independent-particle optics, 2 runs (52 atoms, 144 k-points, spin-polarised): 3.5 min (1 k-point for the optics, 59 empty bands) and 1.8 h (150 empty bands) on 16 vCPUs (AMD EPYC).", "Together these used 36 vCPU-hours."]}}